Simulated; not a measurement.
{"formula": "NiGa2CrO6", "space_group": "C2/c", "property": "electric field gradients and quadrupole couplings", "method": {"name": "r²SCAN+U (U = 2.4 eV on Ni and 1 eV on Cr)", "program": "our DFT code", "known_error": "In our tests on 74 crystals, none a known magnet or with a U, 83 quadrupole couplings lay typically 10% from the measured ones, but small ones can be far off, and in four salts with nearly degenerate d orbitals Fe's Mössbauer splittings were mostly 1.6 to 3 times too large."}, "notes": ["The gradients are for atoms at rest. Vzz is the tensor's principal value of largest size. A coupling is the size of eQVzz/h, for the isotope's tabulated quadrupole moment Q (Stone, IAEA, INDC(NDS)-0833, 2021). A site's number counts its element's sites in the structure's order.", "The gradient at Ni is less sure than the known error says. In our repeats of gradients over 0.3 × 10²¹ V/m² that passed our other checks, our DFT code's and VASP's sizes differed by over a quarter at 17 of 48 sites of Ni and 12 of 44 of Ir, against 4% of all others.", "The gradients are those of the magnetic state, whose order, uneven filling of the orbitals or slight distortion can give a site a gradient or an asymmetry that the structure's symmetry forbids. Where it makes a site's atoms differ, the largest is given. An NQR line leaves out the hyperfine field of that order, which would split it.", "The remaining notes are on the crystal's structure and ground state.", "r²SCAN+U can choose the wrong magnetic order, or give one to a crystal that really has none."], "caution": "Some of these results are doubtful; see the notes after them.", "values": {"sites": {"Ni": {"Vzz_1e21_V_per_m2": -0.46, "asymmetry": 0.55, "isotope": "61Ni", "quadrupole_coupling_size_MHz": 1.81, "highest_NQR_line_MHz": 0.947}, "Ga": {"Vzz_1e21_V_per_m2": -3.81, "asymmetry": 0.53, "Vzz_axis": "at 33° to its shortest bond (to O)", "isotope": "69Ga", "quadrupole_coupling_size_MHz": 15.7, "highest_NQR_line_MHz": 8.23}, "Cr": {"Vzz_1e21_V_per_m2": 6.94, "asymmetry": 0.43, "isotope": "53Cr", "quadrupole_coupling_size_MHz": 25.2, "highest_NQR_line_MHz": 13.0}, "O1": {"Vzz_1e21_V_per_m2": -5.61, "asymmetry": 0.65, "isotope": "17O", "quadrupole_coupling_size_MHz": 3.47, "highest_NQR_line_MHz": 0.972}, "O2": {"Vzz_1e21_V_per_m2": 5.02, "asymmetry": 0.83, "isotope": "17O", "quadrupole_coupling_size_MHz": 3.11, "highest_NQR_line_MHz": 0.845}, "O3": {"Vzz_1e21_V_per_m2": -9.6, "asymmetry": 0.04, "isotope": "17O", "quadrupole_coupling_size_MHz": 5.94, "highest_NQR_line_MHz": 1.78}}}, "structure": {"cell": {"a": 9.421, "b": 8.807, "c": 5.117, "beta": 98.77}, "sites": [["Ni", "4e", 0, 0.0847, 0.25], ["Ga", "8f", 0.1889, 0.4047, 0.301], ["Cr", "4e", 0, 0.7371, 0.25], ["O", "8f", 0.1058, 0.2519, 0.088], ["O", "8f", 0.1135, 0.0968, 0.6286], ["O", "8f", 0.1306, 0.4139, 0.6313]], "relaxed_in": "r²SCAN+U (U = 2.4 eV on Ni and 1 eV on Cr)", "starting_structure": "a calculated one from the Alexandria database"}, "ground_state": {"method": "r²SCAN+U", "program": "our DFT code", "energy_above_hull_meV_per_atom": 70, "magnetic_order": "ferromagnetic", "kind_of_order_is_decided_in_this_method": false}, "notes_on_the_results": {"notes": ["By Löwdin's projections, Ga's p orbital along the axis of Vzz holds 0.44 electrons, and the two across it 0.42 each on average. These counts move charge from anions to cations, so they compare only between sites with like neighbours, and to about 0.03 electron. In our tests an imbalance of under 0.2 electron followed the gradient poorly.", "At Ni, Cr, O1, O2 and O3, a coarser mesh of k-points may change the gradient by up to a quarter, or by 0.04 × 10²¹ V/m² where it is small.", "Where the asymmetry is near 1, Vzz's sign and axis say little.", "The remaining notes are on the crystal's structure and ground state.", "The magnetic order is undecided, since the lowest states are too close to rank with confidence.", "The gap depends on the order: in r²SCAN+U and on the same k-points, another state, with opposed spins and no net moment, has a gap of 0.20 eV.", "The electrons with a U may settle in several states, and this is the lowest that a search found in this cell.", "The crystal comes out as a metal with its U, which suits insulators: a U favours moments, and an order of charges or orbitals that would open a gap can be missed."]}, "run_times": {"this_property": ["Our DFT code, r²SCAN+U single point with electric field gradients, 2 runs (20 atoms, spin-polarised): 73 s (500 k-points) and 2.4 min (1,008 k-points) on 16 vCPUs (AMD EPYC).", "Our DFT code, r²SCAN+U single point (20 atoms, 512 k-points, spin-polarised): 1.9 min on 16 vCPUs (AMD EPYC).", "Together these used 88 vCPU-minutes."]}}